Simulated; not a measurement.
{"formula": "LaZn2Sn2", "space_group": "I4/mmm", "property": "plasma frequency and Fermi velocity", "method": {"name": "r²SCAN", "program": "The DFT code and BoltzTraP2 26.3.1", "known_error": "In our tests on 28 metals, its plasma frequencies missed the measured ones by 13% in the median and were mostly too high, most of all in the magnets Fe and FeSn, at 1.7 and 2.6 times the measured."}, "notes": ["BoltzTraP2 interpolated the bands from 1066 irreducible k-points. The sums over the Fermi surface are at 300 K, without spin–orbit coupling. The plasma frequency is Drude's, unscreened. All electrons are taken to have one mean free path λ, which isn't calculated. Correlations that make electrons heavier are left out."], "values": {"plasma_frequency_eV": 5.48, "rms_fermi_velocity_1e5_m_per_s": 10.7, "resistivity_times_mean_free_path_1e-16_ohm_m2": 18.0, "lowest_plasma_frequency_eV": 1.78, "highest_plasma_frequency_eV": 6.59, "resistivity_times_mean_free_path_along_best_axis_1e-16_ohm_m2": 12.5, "resistivity_times_mean_free_path_along_worst_axis_1e-16_ohm_m2": 149}, "structure": {"cell": {"a": 4.69, "c": 10.69}, "sites": [["La", "2a", 0, 0, 0], ["Zn", "4e", 0, 0, 0.389], ["Sn", "4d", 0, 0.5, 0.25]], "relaxed_in": "r²SCAN", "starting_structure": "a calculated one from the Alexandria database"}, "ground_state": {"method": "r²SCAN", "program": "dft", "energy_above_hull_meV_per_atom": 53, "magnetic_order": "none"}, "notes_on_the_results": {"notes": ["The plasma frequency is 6.59 eV in the ab plane and 1.78 along c, with a root mean square of 5.48. On their own k-mesh, these sums have 0.24 states per eV and atom at the Fermi level.", "The resistivity times λ is 12.5 × 10⁻¹⁶ Ω m² in the ab plane and 149 along c, with a harmonic mean of 18.0."]}, "run_times": {"this_property": ["r²SCAN single point with band energies, 5 runs (5 atoms, 400 k-points): from 11 s (bands at 66 k-points) to 41 s (bands at 320 k-points) on 4 vCPUs (Intel Xeon), summing to 2.3 min.", "r²SCAN single point with band energies, 2 runs (5 atoms, 400 k-points): 8 s (bands at 399 k-points) and 9 s (bands at 1,066 k-points) on 16 vCPUs.", "BoltzTraP2, band interpolation and Boltzmann transport, 4 runs (5 atoms, 4 bands): from 13 s (66 irreducible k-points) to 17 s (1,066 irreducible k-points) on 4 vCPUs (AMD EPYC), summing to 61 s.", "Together these used 18 vCPU-minutes."]}}